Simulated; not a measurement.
{"formula": "Ca4(CN2)N2", "space_group": "Pnma", "property": "point defect", "of": {"defect": "P on N's site", "site": ["N", "4c", 0.5003, 0.25, 0.6167]}, "method": {"name": "r²SCAN supercell at one k-point, searched from several starting structures in PBEsol, corrected for its size, and set against HSE06's band edges", "program": "VASP 6.6.1, with our DFT code for the band edges and the permittivity, and pydefect 0.10.1 for the correction"}, "notes": ["An electron that might trap itself beside it wasn't sought. Only the nearest neighbours are listed, so longer bonds may be left out.", "The remaining notes are on the crystal's structure and ground state.", "The gap in r²SCAN is typically 20 to 30% too narrow, by our tests."], "caution": "Some of these results are doubtful; see the notes after them.", "structure": {"cell": {"a": 11.414, "b": 3.555, "c": 13.841}, "sites": [["Ca", "4c", 0.1133, 0.25, 0.1718], ["Ca", "4c", 0.1403, 0.25, 0.7605], ["Ca", "4c", 0.3764, 0.25, 0.8845], ["Ca", "4c", 0.3797, 0.25, 0.46], ["C", "4c", 0.3603, 0.25, 0.0873], ["N", "4c", 0.2332, 0.25, 0.3154], ["N", "4c", 0.2672, 0.25, 0.0423], ["N", "4c", 0.4543, 0.25, 0.1318], ["N", "4c", 0.5003, 0.25, 0.6167]], "relaxed_in": "r²SCAN", "starting_structure": "a calculated one from the Materials Project"}, "values": {"stable_charges": null, "transition_levels": null, "formation_energy_with_fermi_level_at_valence_band_top_eV": null, "formation_energy_with_fermi_level_in_mid_gap_eV": null}, "ground_state": {"method": "r²SCAN", "program": "our DFT code", "energy_above_hull_meV_per_atom": 0, "magnetic_order": "none"}, "notes_on_the_results": {"notes": ["Charges from +4 to −2 were calculated, in a supercell of 108 atoms whose images lie 10.7 Å apart. There, at one mean-value k-point, away from Γ, VASP relaxed 24 defect structures with PBEsol, and then, with r²SCAN, the best at each charge that the defect held. A relaxation stops, often at its first step in the second functional, once it is predicted to gain under 4 meV more in the first or 8 meV in the second, and that gain is counted. One that runs out of steps may have up to 50 meV left. The size correction (after Kumagai and Oba) uses a static permittivity of 14.1 to 16.0 by axis. Of three sites it is on the one that is lowest at a charge of 0, by 0.72 and 0.93 eV in PBEsol. Its other charges were started only there, and on another site its levels may differ. Of the four sites that N has, only three were calculated.", "The band edges are HSE06's, by our DFT code, 2.8 eV apart. Aligned by the mean electrostatic potential, HSE06's valence-band top lies 0.48 eV below r²SCAN's, and its conduction-band bottom 0.16 eV above r²SCAN's, whose gap is 2.14 eV with the supercell's settings. Unless it is said below, a deep level stays put while those edges move, so its depth changes by that edge's shift.", "The defect's levels aren't settled, since at a charge of +1 a run didn't finish or didn't settle.", "The study goes on without counting those runs of the defect, so none of the numbers below is settled. As the Fermi level rises through the gap, the defect's charge goes from +3 to +1, then 0. (+3/+1) lies 0.17 eV above the valence-band top and 2.62 eV below the conduction-band bottom. It takes more than one electron at once, but there the charge +2 lies 0.06 eV higher, so near that a negative U isn't shown. (+1/0) lies 0.51 eV above the valence-band top and 2.28 eV below the conduction-band bottom.", "At a charge of 0, it has 6 Ca at 2.59 to 2.82 Å, where N had 6 Ca at 2.33 to 2.57 Å, and lies 0.3 Å off the site. At a charge of +1, with one unpaired electron and 74% of the atoms' spin on two N and one P, it has 6 Ca at 2.60 to 2.85 Å, where N had 6 Ca at 2.33 to 2.57 Å. At a charge of +3, with one unpaired electron and 72% of the atoms' spin on one N and one P, it has 1 N at 1.72 Å, where N had 6 Ca at 2.33 to 2.57 Å (of which 6 Ca are now 2.61 to 3.52 Å away), and lies 1.0 Å off the site, and one Ca atom has moved 1.2 Å away from the defect's site.", "Formation energy, not settled: 2.04 eV with the Fermi level in mid-gap (1.20 eV at the valence-band top and 2.04 eV at the conduction-band bottom), under the conditions of growth that favour the defect most, with chemical potentials, counted from the elements at 0 K, of −2.52 eV for P and −1.28 eV for N, in equilibrium with solid CaCN₂ from the Materials Project and solid Ca₃PN (structure by analogy).", "At a charge of +1 the defect can capture an electron from the conduction-band bottom, which frees 2.28 eV. Its luminescence isn't settled, since its levels aren't, so these numbers are only for information. The atoms then move, by 1.5 amu^½ Å in mass-weighted distance, and give 0.44 eV to phonons, so the emission peaks at 1.84 eV. Of that relaxation, 0.22 eV is the correction for the cell's size, mostly for the ions' polarisation beyond it. The motion and its forces are only those within the cell. By the forces that set off that motion, the phonons' mean energy is 52 meV, and so the Huang–Rhys factor is 8.4. That makes the band 0.36 eV wide at half its height in the cold, and 0.41 eV at 300 K. The two states' parabolas cross 1.9 eV up, which is the classical barrier to capture without light. Any error in HSE06's gap passes into these energies.", "At a charge of +1 at least one starting structure didn't settle, or rearranged the whole cell, and is left out. That near the valence-band top, and at so high a charge, (+3/+1) may not lie in the gap at all, given the error of the correction for the cell's size."], "on_the_method": {"known_error": "This sort of defect wasn't checked systematically, but donors' levels deeper than 0.1 eV were 0.4 eV from measured ones on average, and anion vacancies' 0.6 eV; formation energies were 0.5 eV off for Schottky and Frenkel pairs, nearly all in halides, and a like calculation of neutral oxygen vacancies was 0.8 eV off."}}, "run_times": {"this_property": ["Our DFT code, r²SCAN single point (36 atoms, 20 k-points): 26 s on 4 vCPUs (Intel Xeon Platinum 8259CL).", "Our DFT code, HSE06 single point with band energies (36 atoms, 24 k-points, bands at 1 k-point): 2.7 min on 32 vCPUs (Intel Xeon).", "Our DFT code, r²SCAN single point with band energies (36 atoms, 48 k-points, bands at 4 k-points): 22 s on 4 vCPUs (AMD EPYC 9R45).", "Our DFT code, r²SCAN DFPT Γ-point phonons, permittivity and Born charges with their ground state (36 atoms, 28 k-points, further k-points of its own for the field's response): 89 s on 16 vCPUs (AMD EPYC).", "pydefect, finite-size charge corrections, 27 runs: 2 to 7 s each on 4 vCPUs, summing to 83 s.", "Its runs, timed or not, include those on the perfect crystal, and any on an element, but not those behind its hull of competing phases."]}}